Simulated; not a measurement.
{"formula": "LiIn", "space_group": "Fd-3m", "property": "the elastic constants, and the bulk, shear and Young's moduli", "method": {"name": "small strains, starting from the crystal as relaxed in rVV10", "program": "VASP 6.6.1", "run_in": "rVV10", "as_run": ["VASP strained the relaxed crystal, in rVV10."], "by_quantity": ["elastic constant C₁₁, elastic constant C₁₂, elastic constant C₁₃, elastic constant C₃₃, elastic constant C₄₄, elastic constant C₆₆: rVV10; from a calculation that gave no moduli"], "in_general": "The cell is strained slightly along each independent direction, its atoms are relaxed, and the elastic constants are read from the stresses, in the ground state's own method and magnetic order. The moduli are Hill's means for a dense polycrystal at 0 K. They say how a perfect crystal gives at first, and nothing of when it yields or breaks. Our DFT code, VASP or ABINIT gives the forces and stresses, and our own scripts fit the constants to them. Outside our DFT code they also relax the atoms, and they correct VASP's stress for its cutoff."}, "notes": ["VASP strained the relaxed crystal, in rVV10."], "caution": "Some of these results are doubtful; see the notes after them.", "structure": {"origin_choice": 2, "cell": {"a": 6.944}, "sites": [["Li", "8a", 0.125, 0.125, 0.125], ["In", "8b", 0.375, 0.375, 0.375]], "relaxed_in": "rVV10", "starting_structure": "a measured one from the Crystallography Open Database"}, "values": {"bulk_modulus_in_GPa": null, "shear_modulus_in_GPa": null, "Young's_modulus_in_GPa": null}, "notes_on_the_results": {"notes": ["Elastic constants in GPa (atoms relaxed under strains of about 2%): C₁₁ = 29.6, C₁₂ = 32.0, C₄₄ = 19.4.", "The crystal is mechanically unstable, and has no moduli: a strain in the proportions ε₁ = ε₂ = −0.5, ε₃ = 1 lowers its energy. That strain's stiffness is so near zero that a small error could reverse this."], "on_the_method": {"caveats": ["The crystal is mechanically unstable, and has no moduli: a strain in the proportions ε₁ = ε₂ = −0.5, ε₃ = 1 lowers its energy. That strain's stiffness is so near zero that a small error could reverse this."]}}, "run_times": {"this_calculation": ["The learned potential PET-OMat, finite-difference Hessian to precondition DFT's relaxation, 2 runs (4 atoms): 11 s each on 4 vCPUs (AMD EPYC).", "VASP, rVV10 relaxation in a fixed cell for the elastic constants, 2 runs (4 atoms, 15×15×15 k-mesh, 3 steps): 5.3 to 5.7 min each on 16 vCPUs (AMD EPYC).", "Together these used 3.0 vCPU-hours."]}}